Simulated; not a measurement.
{"formula": "ZnSO4·7H2O", "space_group": "P2_12_12_1", "property": "relaxed structure and ground state", "method": {"name": "vdW-DF-cx", "program": "VASP 6.6.1", "in_general": "The crystal is relaxed with density functional theory in VASP, a plane-wave PAW code, using vdW-DF-cx, a nonlocal van der Waals functional, with spin. DFT starts from a learned potential's guess (PET-MAD or PET-OMat) where that lies near the starting structure, and from the starting structure too where the guess goes far. A few collinear magnetic orders are tried wherever a moment survives, and the relaxation keeps the starting symmetry unless such an order lowers it. All this is at 0 K, for perfectly ordered crystals, without zero-point energy, spin–orbit coupling or a Hubbard U. VASP gives the energies, forces and stresses, and our own optimiser moves the atoms and the cell, with the stress corrected for the finite cutoff."}, "structure": {"cell": {"a": 6.69, "b": 11.839, "c": 12.021}, "sites": [["Zn", "4a", 0.0387, 0.0828, 0.3953], ["H", "4a", -0.0171, 0.5153, 0.3664], ["H", "4a", 0.0169, 0.8974, 0.5266], ["H", "4a", 0.0268, 0.6379, 0.8872], ["H", "4a", 0.0487, 0.5661, 0.4826], ["H", "4a", 0.1014, 0.2669, 0.2758], ["H", "4a", 0.135, 0.7652, 0.1992], ["H", "4a", 0.0929, 0.9054, -0.0045], ["H", "4a", 0.2295, 0.5829, 0.9389], ["H", "4a", 0.1666, 0.7786, 0.9638], ["H", "4a", 0.1991, 0.88, 0.4444], ["H", "4a", 0.1865, 0.4211, 0.7249], ["H", "4a", 0.1983, 0.9194, 0.7227], ["H", "4a", 0.243, 0.5452, 0.6805], ["H", "4a", 0.2555, 0.9525, 0.2465], ["S", "4a", 0.0014, 0.222, 0.8246], ["O", "4a", -0.0022, 0.2433, 0.3305], ["O", "4a", 0.0163, 0.3485, 0.8254], ["O", "4a", 0.0618, 0.4985, 0.4347], ["O", "4a", 0.0714, 0.1756, 0.9323], ["O", "4a", 0.0675, 0.9189, 0.4524], ["O", "4a", 0.1109, 0.6323, 0.955], ["O", "4a", 0.1308, 0.177, 0.7312], ["O", "4a", 0.2089, 0.687, 0.6959], ["O", "4a", 0.1901, 0.0283, 0.2424], ["O", "4a", 0.1898, 0.8602, 0.9507], ["O", "4a", 0.2408, 0.5373, 0.1664]], "relaxed_in": "vdW-DF-cx", "starting_structure": "a measured one from the Crystallography Open Database", "before_relaxation": {"space_group": "P2_12_12_1", "cell": {"a": 6.772, "b": 11.728, "c": 11.973}, "sites": [["Zn", "4a", 0.0399, 0.0777, 0.3939], ["H", "4a", 0.015, 0.518, 0.374], ["H", "4a", 0.026, 0.885, 0.496], ["H", "4a", 0.038, 0.631, 0.903], ["H", "4a", 0.06, 0.568, 0.475], ["H", "4a", 0.085, 0.254, 0.271], ["H", "4a", 0.092, 0.754, 0.193], ["H", "4a", 0.122, 0.904, 0.005], ["H", "4a", 0.176, 0.585, 0.945], ["H", "4a", 0.186, 0.81, 0.965], ["H", "4a", 0.197, 0.871, 0.432], ["H", "4a", 0.21, 0.436, 0.714], ["H", "4a", 0.216, 0.912, 0.724], ["H", "4a", 0.238, 0.542, 0.695], ["H", "4a", 0.246, 0.964, 0.25], ["S", "4a", 0.0092, 0.2266, 0.817], ["O", "4a", 0.0047, 0.2392, 0.3293], ["O", "4a", 0.0171, 0.3511, 0.814], ["O", "4a", 0.0657, 0.5097, 0.4376], ["O", "4a", 0.0737, 0.1851, 0.9247], ["O", "4a", 0.0737, 0.9147, 0.4512], ["O", "4a", 0.1091, 0.627, 0.96], ["O", "4a", 0.1369, 0.1803, 0.7287], ["O", "4a", 0.1924, 0.6886, 0.7047], ["O", "4a", 0.1939, 0.0288, 0.2485], ["O", "4a", 0.2032, 0.8642, 0.964], ["O", "4a", 0.2269, 0.5318, 0.1726]]}}, "values": {"volume_Å3_per_atom": 8.82, "density_g_per_cm3": 2.01, "formation_energy_eV_per_atom": -1.131, "band_gap_eV": 5.05, "least_direct_gap_eV": 5.05, "magnetic_order": "none"}, "measured": ["The calculation began from the structure of COD 9017540 (Anderson et al., Mineralogical Magazine, 2005)."], "notes_on_the_results": {"notes": ["Relaxed ZnSO₄·7H₂O: space group P2_12_12_1, 108 atoms in the primitive cell, 8.82 Å³ per atom, 2.01 g/cm³", "Neighbours: Zn has 6 O at 2.05 to 2.20 Å [ZnO₆ octahedron, angles 86 to 97°]. H1, H2, H3, H4, H6, H9, H11 and H12 have 1 O at 0.99 to 1.00 Å, and face 1 O at 1.75 to 1.88 Å (O–H···O 159 to 172°). H5, H7, H8, H10, H13 and H14 have 1 O at 0.99 to 1.00 Å, and face 1 O at 1.68 to 1.73 Å (O–H···O 170 to 176°). S has 4 O at 1.48 to 1.51 Å. O1, O5, O6, O9, O10 and O11 have 2 H at 0.99 to 1.00 Å (104 to 110° apart) and 1 Zn at 2.05 to 2.20 Å. O2, O4, O7 and O8 have 1 S at 1.48 to 1.51 Å. O3 has 2 H at 0.99 and 1.00 Å (106° apart).", "The strongest bonds, judged by their lengths, form separate ZnO₆H₁₂, SO₄ and H₂O groups, and the shortest contact between those is H–O at 1.68 Å. Between atoms other than H it is O–O at 2.67 Å.", "DFT ends in this structure both from the starting structure and from a learned potential's guess.", "Formation energy: −1.131 eV per atom, from hcp Zn (space group P6_3/mmc), H₂ molecules, orthorhombic S₈ (space group Fddd) and O₂ molecules.", "Magnetism: no moments survive from a start with parallel spins.", "Band gap (vdW-DF-cx): 5.05 eV, direct, at Γ."]}, "run_times": {"this_calculation": ["The learned potential PET-MAD, first guess at the structure, which DFT may not use (108 atoms): 69 s on 4 vCPUs (Intel Xeon).", "VASP, vdW-DF-cx single point, 2 runs (108 atoms, 8 k-points, spin-polarised, light settings): 9.6 to 13 min each on 32 vCPUs (AMD EPYC).", "The learned potential PET-OMat, finite-difference Hessian to precondition DFT's relaxation, 4 runs (108 atoms): 50 to 65 s each on 4 vCPUs, summing to 3.9 min.", "VASP, vdW-DF-cx relaxation, 3 runs (108 atoms): from 27 min (24 k-points, 3 steps) to 80 min (4 k-points, 22 steps) on 32 vCPUs (AMD EPYC), summing to 2.6 h.", "VASP, vdW-DF-cx relaxation, unconverged (108 atoms, 4 k-points, 26 steps): 2.0 h on 32 vCPUs (AMD EPYC).", "VASP, vdW-DF-cx single point with band energies (108 atoms, 12 k-points, bands at 50 k-points): 60 min on 32 vCPUs (AMD EPYC).", "Together these used 191 vCPU-hours."]}}